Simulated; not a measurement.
{"formula": "CaRh3B2", "space_group": "P6/mmm", "property": "surface energy and work function", "of": {"face": "(0 0 0 1)", "termination": "half a plane of Rh, with CaB2 at 1.46 Å beneath it as cut"}, "method": {"name": "r²SCAN on a slab", "program": "dft", "known_error": "In our r²SCAN tests, work functions were 0.2 eV too low on average and up to 0.7 (37 faces of 16 crystals), and five elements' mean surface energies within 21% of measurement; compounds' are untested."}, "notes": ["The surface stress is rough: in our test on one face of a metal, it went from 0.8 to 1.9 N/m with the mesh and the thickness.", "The cut leaves half of one plane on each side, and a face that ends in a whole plane can have very different values.", "The cut breaks 22.4 Ca–Rh (3.14 Å), 22.4 Rh–B (2.17 Å), 18.7 Rh–Rh (2.78 to 2.91 Å) and 3.7 Ca–Ca (2.91 Å) bonds per nm², for the two new faces together.", "The slab is bare and stoichiometric. A learned potential (PET-OMat) chose its cut and starting positions, from which r²SCAN relaxed it. A reconstruction may have been missed, and no other thickness was tried."], "values": {"surface_energy_J_per_m2": 2.18, "work_function_eV": 3.71, "tensile_surface_stress_averaged_over_directions_N_per_m": 0.7, "outer_atoms_move_out_from_slab_middle_A": {"Rh": -0.23}}, "structure": {"cell": {"a": 5.56, "c": 2.914}, "sites": [["Ca", "1a", 0, 0, 0], ["Rh", "3g", 0.5, 0, 0.5], ["B", "2c", "1/3", "2/3", 0]], "relaxed_in": "r²SCAN", "starting_structure": "a measured one from the Crystallography Open Database", "slab": {"atoms": 60, "thickness_A": 14.6, "surface_cell": {"a": 5.56, "b": 9.63, "gamma": 90.0}}}, "ground_state": {"method": "r²SCAN", "program": "dft", "energy_above_hull_meV_per_atom": 0, "magnetic_order": "none"}, "notes_on_the_results": {"notes": ["Another cut of this face gives 2.31 J/m², as the mean of its two sides.", "Another cut of this face gives 2.07 J/m²."]}, "run_times": {"this_property": ["The learned potential PET-OMat, first guess at the structure, which DFT may not use (6 atoms): 8 s on 4 vCPUs (AMD EPYC).", "The learned potential PET-OMat, screening and relaxations of candidate slabs, 4 runs (at most 112 atoms): from 31 s (1 face) to 3.2 min (10 faces) on 16 vCPUs (AMD EPYC), summing to 5.1 min.", "r²SCAN relaxation in a fixed cell, 7 runs (cell with vacuum): from 17 s (18 atoms, 91 k-points, 5 steps) to 72 s (30 atoms, 52 k-points, 5 steps) on 16 vCPUs, summing to 4.5 min.", "r²SCAN single point, 9 runs: from 10 s (12 atoms, 1,380 k-points) to 3.5 min (60 atoms, 60 k-points, cell with vacuum) on 16 vCPUs, summing to 8.6 min.", "r²SCAN single point, 3 runs (6 atoms): from 12 s (2,300 k-points) to 39 s (2,660 k-points) on 4 vCPUs (Intel Xeon), summing to 77 s.", "Together these used 5.0 vCPU-hours.", "These runs were for 7 cuts of its faces together."]}}